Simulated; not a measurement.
{"property": "capture of carriers at a defect's level", "host": "crystalline InGaZnO₄, with Ga and Zn ordered in rows", "formula": "InGaZnO4", "space_group": "P2/m", "defect": "Mg on a site of Zn next to a vacancy of O", "symbol": "Mg_Zn–v_O", "level": "(+2/+1)", "lies_on": "site 4 of O's 4 kinds (3 In and 1 Zn at a mean 2.12 Å in the crystal)", "series": ["Capture at the levels of Mg_Zn–v_O in crystalline InGaZnO₄, with Ga and Zn ordered in rows", "Capture at the (+2/+1) level of Mg_Zn in crystalline InGaZnO₄, with Ga and Zn ordered in rows, alone and with a neighbouring defect", "Capture at the (+2/+1) level of v_O in crystalline InGaZnO₄, with Ga and Zn ordered in rows, alone and with a neighbouring defect"], "method": "Every value is calculated by DFT, and not measured, in our plane-wave PAW DFT code. Each is under its method's name: the screened hybrid HSE06; DD-r²SCAN, which is r²SCAN with a share of 1/ε∞ = 0.247 of unscreened exact exchange; the middle-range hybrid HISS; or plain r²SCAN, whose gap is too narrow. The cell has 168 sites, on r²SCAN's lattice, with one mean-value k-point and smooth cutoffs centred on 510 eV (HSE06 and HISS) and 540 eV (DD-r²SCAN and r²SCAN). Each charge's start came from a search of many sites, shapes and spins in r²SCAN and HSE06, on an earlier build. HSE06 relaxed those starts. To find two states that a downhill path joins, one charge's structure is then given the other charge and relaxed. Each method relaxed both states at those spins, and followed each along the line through the minima, with closed shells kept unpolarised. Lower electronic states were searched for at both minima's structures, and not at the other points. The points take a looser SCF tolerance than the default, which moved a test's energy by under 0.2 meV. Where the carrier leaves its orbital on the defect, the difference of the two curves is extended as a straight line. Levels have Kumagai and Oba's correction (Phys. Rev. B 89, 195205), and count from that method's own band edges. The ions beyond the cell are added, as a second vibration that a point charge displaces, to the relaxation energies, Huang–Rhys factors, light, barriers and cross-sections. Cross-sections follow Alkauskas, Yan and Van de Walle (Phys. Rev. B 90, 075202), on each method's anharmonic curves. All take HSE06's electron–phonon coupling with the bands within 26 meV of the edge, uncorrected for the cell's charge, and a point charge's Sommerfeld factor at HSE06's harmonic mean mass. That analysis is by our own code. There is no spin–orbit coupling, dispersion term, vibrational entropy or narrowing of the gap by vibrations.", "lab_check": {"result": "This kind missed most of the marks that were set before it was compared with measurements. Only its levels passed. The figures are HSE06's, mostly for Si, Ge and GaN, and no gate oxide or silicon nitride was checked.", "levels": "Passed in HSE06 and DD-r²SCAN, and missed in the other two. 55 of 57 were found, and missed by 0.13 eV on average (10% of the gap), and by up to 0.67. DD-r²SCAN's missed by 0.13, HISS's by 0.18 and r²SCAN's by 0.28. Differences within a host missed by 0.14 eV, which is 90% of their mean size, though those over 0.2 eV had the right sign in 93% of pairs. The only three in oxides (Ga₂O₃ and ZnO) were all about 0.4 eV too shallow (34 to 71% of their depth). HSE06's gaps of GaN and AlN are 8% too narrow, and the other hybrids' 5 to 16% too wide. Oxides' gaps may be further off.", "relaxation_energies": "Missed. 20 were too large by 0.17 eV on average (53% of the measured mean), as an offset and not a factor, and the other hybrids' were larger still. In GaN about 0.07 eV of that comes from how the measured ones are defined. Changes within a host were good to 28%, and those over 0.1 eV had the right sign in 96% of pairs. Ten phonon energies were 37% too low, largely as they leave out the ions beyond the cell.", "light": "Missed. All 16 energies were too low, by 0.45 eV on average (17%; DD-r²SCAN's missed by 12% and HISS's by 11%) and by up to 1.3 in ZnO, though changes over 0.2 eV within a host all had the right sign. Ten widths in GaN were within 11% on average, but their order was unreliable.", "cross_sections": "Missed badly. 30 of 44 got a value. The 16 that release under three times their relaxation energy were off by a median factor of 10, and by up to 10⁵. The other 14 were off by a median factor of about 6,000, and by up to 10¹⁰ or more, nearly all too low, as were all 7 at attractive centres.", "barriers": "Missed. The cross-sections' own had a value for only 11, which missed by 0.02 eV on average, or as much as their size. Of the 16 classical barriers on the curves, 8 were under 0.1 eV, and the rest were 0.12 to 2.3 eV. So a high barrier or a small cross-section here doesn't show that the real capture is slow."}, "known_error": "A random sample, of 69 levels of 25 defects, was repeated in HSE06 in a cell about twice as large, at one k-point. In gaps over 2 eV the levels moved by 0.3% of the gap on average, the relaxation energies by 1.5% of their mean and the barriers by 5% of theirs. In narrower gaps those were 1.3%, 7% and 27%, the last mostly in a few cases. Cross-sections typically moved under twofold, but at worst by over 10⁵ (in Ge). By the later, fuller set of those repeats, about one in nine distances between the minima, and one in seven Huang–Rhys factors, moved by 10% or more. Searching 26 crossings in all coordinates changed their barriers by about 20% of their mean, and lowered 5 by over 0.1 eV. In a small cell, VASP's HSE06 repeated 172 sums of the two relaxation energies to 0.3% of their mean in the wider gaps, and to 0.5% in the narrower. In one more it ended in another electronic state, and was 55% higher. A barrier that rests on an extended curve is rough. Searching 61 defects again, with three times the random moves, found a lower state at 7 of their 183 stable charges (4%).", "definitions": "Q is the mass-weighted distance along the straight line from the higher charge's minimum (x = 0) to the lower's (x = 1). A charge's relaxation energy is its energy at the other's structure above its own minimum. Its phonon energy is from the cell's curvature along Q about that minimum, and its Huang–Rhys factor counts the phonons in its relaxation. A barrier on the curves is the least classical energy at which the two states meet, with the carrier at its band's edge. Tunnelling or a crossing off the line can make a real activation energy far lower, and a repulsive centre's field adds to it. Marcus's is (released − λ)²/4λ, for the mean relaxation energy λ, where the two are within twofold. A capture is inverted if it releases more than the final charge's relaxation energy. Light's energies are vertical ones, between the level and that band's edge. They're given where they lie in the gap and both charges keep the carrier on the defect, and don't show that it glows. A width is at half height, for a Gaussian. It takes one vibration along the line for all those in the cell, and so is narrower than they would give wherever soft and stiff ones both take part. A cross-section is for direct capture by many phonons alone, into one final structure, and is the coefficient over √(3kT/m), with the density-of-states mass. It leaves out capture through excited or hydrogen-like states, other vibrations, Auger capture and light, so a real one can be far larger. The carrier is taken to be in its band, though many oxides trap holes by themselves. A host's atom between the sites, with an empty site beside it, has sometimes just swung aside by about 1 Å, with its bonds whole. A small v is a vacancy.", "notes_with_values_in_HSE06_unless_they_name_another_method": ["Some of these results are doubtful; see the notes after them."], "band_gap_eV": {"HSE06": 3.02, "DD-r²SCAN": 4.08, "HISS": 4.04, "r²SCAN": 1.79}, "level_above_valence_band_eV": {"HSE06": 2.62, "DD-r²SCAN": 3.2, "HISS": 3.32, "r²SCAN": 1.62}, "distance_between_the_minima_u½Å": {"HSE06": 4.92, "DD-r²SCAN": 4.24, "HISS": 4.09, "r²SCAN": 5.92}, "longest_move_of_an_atom_Å": {"HSE06": 0.37, "DD-r²SCAN": 0.25, "HISS": 0.21, "r²SCAN": 0.45}, "part_of_each_relaxation_energy_from_ions_beyond_the_cell_eV": 0.26, "states": [{"charge": 2, "net_spin_μB": 0, "structure_in_HSE06": "One Mg lies 0.34 Å from a 5-fold site of Zn, with 4 O at 1.90 to 1.98 Å. A 4-fold site of O is empty, 2.32 Å from the Mg.", "relaxation_energy_eV": {"HSE06": 1.03, "DD-r²SCAN": 1.1, "HISS": 1.17, "r²SCAN": 0.96}, "phonon_energy_meV": {"HSE06": 17, "DD-r²SCAN": 20, "HISS": 21, "r²SCAN": 15}, "Huang_Rhys_factor": {"HSE06": 48.0, "DD-r²SCAN": 46.0, "HISS": 46.0, "r²SCAN": 49.0}}, {"charge": 1, "net_spin_μB": 1, "structure_in_HSE06": "One Mg lies on a 5-fold site of Zn, with 4 O at 1.91 to 2.03 Å. A 4-fold site of O is empty, 2.27 Å from the Mg.", "relaxation_is_a_rough_one_from_an_extended_curve_in": "HSE06, DD-r²SCAN, HISS and r²SCAN", "relaxation_energy_eV": {"HSE06": 0.88, "DD-r²SCAN": 0.93, "HISS": 0.98, "r²SCAN": 0.77}, "phonon_energy_meV": {"HSE06": 16, "DD-r²SCAN": 19, "HISS": 21, "r²SCAN": 12}, "Huang_Rhys_factor": {"HSE06": 43.0, "DD-r²SCAN": 38.0, "HISS": 38.0, "r²SCAN": 45.0}}], "electron_capture": {"reaction": "Mg_Zn–v_O(+2) + e⁻ → Mg_Zn–v_O(+1)", "centre": "attractive", "energy_released_eV": {"HSE06": 0.4, "DD-r²SCAN": 0.89, "HISS": 0.72, "r²SCAN": 0.17}, "barrier_rests_on_an_extended_curve_in": "HSE06, DD-r²SCAN, HISS and r²SCAN", "barrier_on_the_curves_eV": {"HSE06": 0.07, "DD-r²SCAN": 0.0, "HISS": 0.02}, "Marcus's_barrier_eV": {"HSE06": 0.08, "DD-r²SCAN": 0.0, "HISS": 0.03, "r²SCAN": 0.14}, "absorbed_light_that_frees_the_carrier_eV": {"HSE06": 1.43, "DD-r²SCAN": 1.99, "HISS": 1.89, "r²SCAN": 1.13}, "doubts_on_the_cross_section": "A value over 1.7e-13 cm² passes what s-wave scattering allows at 300 K, so it only shows that the capture is very fast.", "direct_multiphonon_cross_section_at_300_K_cm²": {"HSE06": 5.7e-13, "DD-r²SCAN": 7.6e-12, "HISS": 3.1e-12, "r²SCAN": 7.9e-14}, "its_range_among_the_hybrids_in_decades": 1.1, "in_HSE06": {"coupling_eV_per_u½Å": 0.15, "coupling_taken_at": "Mg_Zn–v_O(+1)", "Sommerfeld_factor_at_300_K": 14.0, "coefficient_at_300_K_cm³_per_s": 1.3e-05, "cross_section_cm²": {"150 K": 3.4e-13, "450 K": 6.4e-13}, "its_activation_energy_near_300_K_eV": 0.01}}, "hole_capture": {"reaction": "Mg_Zn–v_O(+1) + h⁺ → Mg_Zn–v_O(+2)", "centre": "repulsive", "energy_released_eV": {"HSE06": 2.62, "DD-r²SCAN": 3.2, "HISS": 3.32, "r²SCAN": 1.62}, "Marcus's_barrier_eV": {"HSE06": 0.72, "DD-r²SCAN": 1.17, "HISS": 1.18, "r²SCAN": 0.16}, "emitted_light_eV": {"HSE06": 1.59, "DD-r²SCAN": 2.09, "HISS": 2.15, "r²SCAN": 0.66}, "its_width_at_0_K_eV": {"HSE06": 0.41, "DD-r²SCAN": 0.44, "HISS": 0.46, "r²SCAN": 0.38}, "direct_multiphonon_cross_section_at_300_K_cm²": {"HSE06": "under 1e-24", "DD-r²SCAN": "under 1e-24", "HISS": "under 1e-24", "r²SCAN": 1.1e-21}, "in_HSE06": {"coupling_eV_per_u½Å": 0.0038, "coupling_taken_at": "Mg_Zn–v_O(+1)", "Sommerfeld_factor_at_300_K": 0.00055}}, "agreement_between_methods": {"the_level_lies": {"in the gap's upper half": "HSE06, DD-r²SCAN, HISS and r²SCAN"}, "the_lower_barrier_on_the_curves_is": {"the electron's": "HSE06, DD-r²SCAN and HISS", "neither, within 0.05 eV or both too high": "r²SCAN"}, "the_electron's_capture_is": {"not inverted": "HSE06, DD-r²SCAN, HISS and r²SCAN"}, "the_hole's_capture_is": {"inverted": "HSE06, DD-r²SCAN, HISS and r²SCAN"}, "range_of_λ_among_the_hybrids_as_percent_of_its_mean": 11}, "atoms_in_HSE06": {"orbital_that_takes_the_carrier": "By Löwdin's projections at x = 0.5 and one k-point, which can make like atoms differ, it has 13% on In3 (mostly p), 12% on In1 (mostly p), 11% on In2 (mostly p) and 6% on O5 (mostly p), and 10% on the half of the atoms that is furthest from the defect.", "bonds_and_near_distances_that_change_most_Å_from_+2_to_+1": ["In3–Mg1 4.088 → 3.871", "In3–In2 3.633 → 3.422", "In1–In3 3.616 → 3.410", "Zn1–O9 2.418 → 2.344", "Zn2–O10 2.244 → 2.317", "Ga2–O6 2.046 → 1.982", "O7–Ga3 2.045 → 1.985", "O5–Zn1 2.085 → 2.031", "Ga1–O8 1.837 → 1.888"], "shortest_distances_between_a_vacancy's_neighbours_Å": ["In–In 3.62 → 3.41 (3.32 in the perfect crystal)", "In–In 3.62 → 3.43 (3.30 in the perfect crystal)", "In–In 3.63 → 3.42 (3.32 in the perfect crystal)", "In–Mg 3.87 → 3.84 (3.54 in the perfect crystal)", "In–Mg 3.91 → 3.85 (3.54 in the perfect crystal)", "In–Mg 4.09 → 3.87 (3.57 in the perfect crystal)"], "columns": "atom | place at x = 0, in Å from the defect's middle | move to x = 1, in Å | moments at x = 0 and 1, in μB | Bader charges likewise", "nearest_atoms": ["Mg1 | 0.02 0.01 1.16 | -0.01 -0.01 -0.04 | 0.00 0.07 | 1.73 1.73", "O1 | 0.08 1.86 0.71 | -0.01 0.05 0.33 | 0.00 0.02 | -1.44 -1.45", "O2 | 1.64 -0.86 0.68 | 0.05 -0.03 0.37 | 0.00 0.01 | -1.44 -1.45", "O3 | -1.65 -0.96 0.95 | -0.02 -0.01 0.04 | 0.00 0.02 | -1.43 -1.45", "O4 | 0.12 0.07 3.14 | -0.03 -0.01 0.01 | 0.00 0.00 | -1.41 -1.40", "In1 | 1.81 -1.03 -2.10 | -0.10 0.05 -0.08 | 0.00 0.14 | 1.94 1.76", "In2 | 0.01 2.10 -2.15 | -0.01 -0.12 -0.04 | 0.00 0.14 | 1.93 1.77", "In3 | -1.79 -1.04 -2.35 | 0.09 0.06 0.14 | 0.00 0.16 | 1.93 1.72", "O5 | 1.54 0.89 -2.96 | 0.08 0.05 -0.14 | 0.00 0.06 | -1.28 -1.29", "O6 | 0.03 -1.81 -3.15 | -0.03 -0.07 -0.11 | 0.00 0.06 | -1.30 -1.32", "O7 | -1.55 0.93 -3.15 | -0.07 0.01 -0.10 | 0.00 0.05 | -1.31 -1.32", "Ga1 | 1.69 -0.92 3.61 | 0.01 0.00 -0.13 | 0.00 0.00 | 1.96 1.97", "Zn1 | 1.63 0.95 -5.04 | 0.01 0.01 -0.09 | 0.00 0.01 | 1.36 1.35", "Ga2 | 0.00 -1.89 -5.19 | -0.01 -0.01 -0.04 | 0.00 0.01 | 1.99 1.99", "Ga3 | -1.62 0.96 -5.20 | -0.02 -0.01 -0.04 | 0.00 0.01 | 1.99 1.99", "O8 | 1.66 -0.90 5.45 | 0.01 -0.01 -0.07 | 0.00 0.00 | -1.33 -1.34", "Zn2 | -3.35 -1.95 -5.24 | 0.01 0.02 0.05 | 0.00 0.00 | 1.37 1.36", "O9 | 1.56 0.92 -7.46 | 0.01 0.00 -0.01 | 0.00 0.00 | -1.34 -1.34", "O10 | -3.39 -1.96 -7.48 | -0.01 0.00 -0.02 | 0.00 0.00 | -1.33 -1.34"]}, "curves_in_HSE06": {"columns": "x | Q in u½Å | the cell's energy in eV above its own minimum, of Mg_Zn–v_O(+2) | of Mg_Zn–v_O(+1). Brackets mark a point that the curve leaves out, as one charge's electrons are changing their state there or before it, and a dash one that wasn't obtained.", "points": ["-1.51 | -7.41 | 2.639 | –", "-1.15 | -5.68 | 1.432 | (2.093)", "-0.79 | -3.90 | 0.628 | (1.295)", "-0.41 | -2.03 | 0.158 | (0.795)", "0.00 | 0.00 | 0.000 | (0.477)", "0.25 | 1.23 | 0.052 | (0.307)", "0.50 | 2.46 | 0.202 | 0.153", "0.75 | 3.69 | 0.444 | 0.042", "1.00 | 4.92 | 0.773 | 0.000", "1.47 | 7.22 | 1.647 | 0.187", "1.81 | 8.92 | 2.588 | 0.659", "2.12 | 10.42 | 3.777 | 1.481", "2.38 | 11.71 | 5.267 | 2.703"]}, "host_crystal": {"primitive_cell_Å": ["6.6346 0.0248 0.0275", "-1.6479 2.8543 0.0000", "1.6985 0.9806 8.6074"], "supercell_matrix": [[-2, -3, 1], [0, 3, -1], [-1, -3, -1]], "nearest_image_Å": 13.2, "means_over_directions_in_r²SCAN": {"optical_permittivity": 4.05, "static_permittivity": 11.9, "mean_longitudinal_optical_phonon_meV": 70}, "masses_of_one_band_and_valley_in_HSE06": {"electron": {"density_of_states": 0.25, "harmonic_mean": 0.25}, "hole": {"density_of_states": 2.1, "harmonic_mean": 1.7}}}, "notes_on_the_results": {"notes_with_values_in_HSE06_unless_they_name_another_method": ["Mg_Zn–v_O(+1) is never the lowest charge (a negative U), by at least 0.04 eV: +2 and 0 are equal at 2.58 eV from the valence band's edge, though their lowest states and its own aren't all on one kind of site.", "In the search for starts this pair at +2 and +1 lay above its separated parts at every Fermi level, so there it isn't bound, and would last only while they can't move."]}, "run_times": ["HSE06 relaxation and search for lower electronic states in our DFT code, 3 runs (167 atoms): 22 to 28 s each on one H200.", "HSE06 in our DFT code: both charges' relaxations, the points of both curves, and the searches for lower electronic states (167 atoms): 175 s on one H200.", "HSE06 relaxation of the perfect supercell, and band edges in the primitive cell, in our DFT code (168 atoms): 20 s on one H200.", "HSE06 electron–phonon couplings with the band edges in our DFT code (167 atoms): 135 s on one H200.", "DD-r²SCAN in our DFT code: both charges' relaxations, the points of both curves, and the searches for lower electronic states (167 atoms): 218 s on one H200.", "DD-r²SCAN relaxation of the perfect supercell, and band edges in the primitive cell, in our DFT code (168 atoms): 27 s on one H200.", "HISS in our DFT code: both charges' relaxations, the points of both curves, and the searches for lower electronic states (167 atoms): 228 s on one H200.", "HISS relaxation of the perfect supercell, and band edges in the primitive cell, in our DFT code (168 atoms): 41 s on one H200.", "r²SCAN in our DFT code: both charges' relaxations, the points of both curves, and the searches for lower electronic states (167 atoms): 626 s on 32 vCPUs (AMD EPYC).", "r²SCAN relaxation of the perfect supercell, and band edges in the primitive cell, in our DFT code (168 atoms): 18 s on 32 vCPUs (AMD EPYC)."]}